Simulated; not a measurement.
{"formula": "Ni2Si", "space_group": "Pnma", "property": "an error bar on a formation energy", "method": {"name": "BEEF-vdW's ensemble, starting from the crystal as relaxed in r²SCAN", "program": "VASP 6.6.1", "settings": {"compare": "elements"}, "run_in": "BEEF-vdW", "as_run": ["Energies in BEEF-vdW, by VASP. Each spread is one standard deviation over its ensemble of functionals, with the structures and densities held.", "The crystal was relaxed again in BEEF-vdW, without spin, as its ground state had no moments, and its volume grew by 4.7%."], "by_quantity": ["formation energy: BEEF-vdW, with its ensemble's spread"], "in_general": "The crystal, its elements and competing phases are relaxed in BEEF-vdW, a trained functional with an ensemble of variants (Wellendorff et al., 2012). Of our 124 nonmagnetic compounds, 65% had a measured enthalpy within one spread. BEEF-vdW's formation enthalpies were 0.18 eV per atom too shallow for insulators, 0.12 for carbides, nitrides and borides, and about right for intermetallics. The spread misses errors that all variants share, as in NiO. VASP gives the energies, their parts, forces and stresses, and ASE makes the ensemble's members from the parts. Our own scripts step the structures to their minima, take differences between phases, and work out the members' spread and shares."}, "notes": ["Energies in BEEF-vdW, by VASP. Each spread is one standard deviation over its ensemble of functionals, with the structures and densities held.", "It wasn't set against any competing phase."], "values": {"formation_energy_in_BEEF-vdW_in_eV_per_atom": -0.516, "spread_of_the_formation_energy_over_BEEF-vdW's_ensemble_in_eV_per_atom": 0.141}, "structure": {"cell": {"a": 4.935, "b": 3.698, "c": 7.006}, "sites": [["Ni", "4c", 0.042, 0.25, 0.2058], ["Ni", "4c", 0.1707, 0.25, 0.56], ["Si", "4c", 0.2102, 0.25, 0.8857]], "relaxed_in": "r²SCAN", "starting_structure": "a measured one from the Crystallography Open Database"}, "notes_on_the_results": {"notes": ["The crystal was relaxed again in BEEF-vdW, without spin, as its ground state had no moments, and its volume grew by 4.7%.", "Formation energy: −0.516 eV per atom, with a spread of 0.141, from ferromagnetic fcc Ni (space group Fm-3m) and Si (space group Fd-3m)."], "on_the_method": {"uncertainty_of_the_calculation": {"formation energy": "0.14 eV per atom"}}}, "run_times": {"this_calculation": ["VASP, BEEF-vdW single point, 2 runs (12 atoms): 47 s (36 k-points, light settings) and 2.2 min (336 k-points) on 16 vCPUs.", "The learned potential PET-OMat, finite-difference Hessian to precondition DFT's relaxation, 2 runs (12 atoms): 8 to 11 s each on 4 vCPUs (AMD EPYC).", "VASP, BEEF-vdW relaxation, 2 runs (12 atoms): 5.6 min (144 k-points, 4 steps) and 8.1 min (336 k-points, 3 steps) on 16 vCPUs (Intel Xeon).", "VASP, BEEF-vdW single point with its error ensemble, 3 runs: from 25 s (2 atoms, 8×8×8 k-mesh) to 3.0 min (12 atoms, 336 k-points) on 16 vCPUs (AMD EPYC), summing to 4.1 min.", "Together these used 5.6 vCPU-hours."]}}